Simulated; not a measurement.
{"formula": "Ag3In", "space_group": "C2/m", "property": "plasma frequency and Fermi velocity", "method": {"name": "r²SCAN", "program": "The DFT code and BoltzTraP2 26.3.1", "known_error": "In our tests on 28 metals, its plasma frequencies missed the measured ones by 13% in the median and were mostly too high, most of all in the magnets Fe and FeSn, at 1.7 and 2.6 times the measured."}, "notes": ["BoltzTraP2 interpolated the bands from 858 irreducible k-points. The sums over the Fermi surface are at 300 K, without spin–orbit coupling. The plasma frequency is Drude's, unscreened. All electrons are taken to have one mean free path λ, which isn't calculated. Correlations that make electrons heavier are left out."], "caution": "The crystal's structure or ground state is in some doubt; see the notes after the results.", "structure": {"cell": {"a": 9.812, "b": 3.068, "c": 5.018, "beta": 102.37}, "sites": [["Ag", "2a", 0, 0, 0], ["Ag", "4i", 0.2512, 0, 0.7535], ["In", "2d", 0, 0.5, 0.5]], "relaxed_in": "r²SCAN", "starting_structure": "a calculated one from the Alexandria database"}, "values": {"plasma_frequency_eV": 8.05, "rms_fermi_velocity_1e5_m_per_s": 13.1, "resistivity_times_mean_free_path_1e-16_ohm_m2": 10.3, "lowest_plasma_frequency_eV": 7.66, "highest_plasma_frequency_eV": 8.29, "resistivity_times_mean_free_path_along_best_axis_1e-16_ohm_m2": 9.61, "resistivity_times_mean_free_path_along_worst_axis_1e-16_ohm_m2": 11.1}, "ground_state": {"method": "r²SCAN", "program": "dft", "energy_above_hull_meV_per_atom": 25, "magnetic_order": "none"}, "notes_on_the_results": {"notes": ["The plasma frequency is 8.29 eV along b, 8.18 at 6° from [101] and 7.66 at 23° from c, with a root mean square of 8.05. On their own k-mesh, these sums have 0.27 states per eV and atom at the Fermi level.", "The resistivity times λ is 9.61 × 10⁻¹⁶ Ω m² along b, 10.4 at 4° from [101] and 11.1 at 21° from c, with a harmonic mean of 10.3.", "The remaining notes are on the crystal's structure and ground state.", "The crystal lies 25 meV per atom above another structure of this formula, one built by analogy with a form of Au₃In, in space group Pmmn.", "Another structure of this formula, a measured one (COD 1510013) in space group Pm-3m, lies 12 meV per atom below the crystal."]}, "run_times": {"this_property": ["r²SCAN single point with band energies, 2 runs (4 atoms, 640 k-points): 13 s (bands at 262 k-points) and 23 s (bands at 320 k-points) on 4 vCPUs (Intel Xeon).", "r²SCAN single point with band energies (4 atoms, 640 k-points, bands at 858 k-points): 9 s on 16 vCPUs (Intel Xeon).", "BoltzTraP2, band interpolation and Boltzmann transport, 2 runs (4 atoms, 3 bands): 9 s (262 irreducible k-points) and 10 s (858 irreducible k-points) on 4 vCPUs (AMD EPYC).", "Together these used 6.1 vCPU-minutes."]}}